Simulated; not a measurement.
{"formula": "Pa(BH4)3", "space_group": "Fm-3c", "property": "magnetic ground state among collinear orders", "method": {"name": "r²SCAN", "program": "dft", "known_error": "On compounds of Ce, Yb and the actinides in our tests, it told rightly whether a magnet has a net moment or is an antiferromagnet in 29 of 41, and gave moments to 30 of 43 that have no magnetic order. Its competing phases and elements may have used any of our builds. Put on one zero, their energies agreed within 0.13 meV per atom in nine of ten, but about one magnetic run in fifty ended in another state."}, "notes": ["The moments are spins alone, and a site's is that within a sphere whose radius is about 0.4 of its atom's shortest bond.", "The values with spin–orbit coupling rest on a further run, with no atom moved and the spins started along c. All the others leave it out.", "Few compounds of Pa have been made, so a missing competing phase is likelier than usual.", "A partly filled 5f shell has several states in r²SCAN, and a calculation can end in one that is up to 0.1 eV per atom above the lowest, with another gap and another ranking of the magnetic orders.", "The moments on protactinium are the spins alone, without the orbital moment, which opposes the spin and is usually as large or larger. The real moments on protactinium, and their order, may be quite different, or they may vanish.", "r²SCAN puts the filled 5f levels of protactinium too high and the empty ones too low, so the real gap may be much wider than r²SCAN's.", "The ground state's two gaps alone don't show whether spin–orbit coupling has inverted the bands.", "With spin–orbit coupling a gap in r²SCAN is usually too narrow, unless the bands are inverted, so it needn't be nearer the real one than the gap without."], "caution": "Some of these results are doubtful; see the notes after them.", "structure": {"cell": {"a": 11.427}, "sites": [["Pa", "8b", 0, 0, 0], ["B", "24c", 0.25, 0, 0], ["H", "96i", 0, 0.0894, 0.19]], "relaxed_in": "r²SCAN", "starting_structure": "a calculated one from the Alexandria database"}, "values": {"magnetic_order": "ferromagnetic", "kind_of_order_is_decided_in_this_method": false, "net_moment_μB_per_formula_unit": 2.0, "magnetisation_T": 0.12, "site_moments_μB": {"Pa": 1.41}, "with_spin_orbit": {"sizes_of_spin_moments_μB": {"Pa": 1.33}, "net_spin_moment_μB_per_formula_unit": 1.93}, "without_it_on_the_same_k_points": {"sizes_of_spin_moments_μB": {"Pa": 1.41}, "net_spin_moment_μB_per_formula_unit": 2.0}, "list_of_orders_from_another_structure_or_filling": [{"order": "spins opposed in 1/3 of the Pa–Pa pairs at 5.70 Å", "energy_meV_per_magnetic_atom": -109}, {"order": "spins opposed in 2/3 of the Pa–Pa pairs at 5.70 Å", "energy_meV_per_magnetic_atom": -89}, {"order": "parallel spins", "energy_meV_per_magnetic_atom": 0}, {"order": "spins opposed in half of the Pa–Pa pairs at 5.70 Å", "energy_meV_per_magnetic_atom": 17.9}, {"order": "spins opposed in all of the Pa–Pa pairs at 5.70 Å", "energy_meV_per_magnetic_atom": 80}]}, "ground_state": {"method": "r²SCAN", "program": "dft", "energy_above_hull_meV_per_atom": 26}, "notes_on_the_results": {"notes": ["Opposed spins lay about as low or lower in the rougher runs, and that order may not have been relaxed in the structure by which parallel spins then gained, so the kind of order isn't decided.", "By their coarse meshes of k-points, the list's energies can be several meV off.", "This is the lowest state found from six collinear starts. The list's distances and energies, per Pa, are from rougher runs with fewer k-points, on the structure to which parallel spins first relaxed. With the two compared states relaxed and with the full k-points, the best other state lies 2.3 meV per Pa higher. The list leaves out the state without moments, which lies at +816. In the list, the states at 0, +17.9 and +80 are metals.", "Parallel spins gain 119 meV per Pa by a distortion that changes the crystal's symmetry, to which an opposed order led, and the comparison allows for that. Much of that gain may come from another filling of the f orbitals, and not from the atoms' moves.", "A distortion to a lower symmetry shifts atoms by up to 0.02 Å, which is averaged out in the structure that is given.", "The list is from before parallel spins gained 119 meV per Pa, so its differences hold much of that gain, and aren't couplings of the spins."]}}